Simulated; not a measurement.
{"formula": "KCoFe2Br8", "space_group": "P1", "property": "orbital make-up of the electronic states", "method": {"name": "r²SCAN+U+rVV10 (U = 2.3 eV on Co and 2.5 eV on Fe), with Löwdin's projections of the states", "program": "our DFT code", "known_error": "In our tests on eleven compounds of Cr to Ni, VASP's U, which acts on other orbitals than our DFT code's, gave the d states 1 to 9 points more of the valence edge, in one made the lowest empty state another band's, and moved the d states' centre up by up to 0.4 eV and the anion's p down by up to 0.6 in the five where those were compared, while another choice of orbitals often changes a share by 10 to 60% of itself."}, "notes": ["Our DFT code projects the states on free atoms' orbitals, made orthogonal by Löwdin's method, and our own script averages over energy, so counts and shares are approximate.", "A shell's centre is the mean energy of the middle 80% of its filled states, over all its element's atoms, and its marks are the means around their 10% and 90% points. Its count includes its share of the bonds, so a formally empty shell has one too.", "Energies are from the valence-band top, and states are counted down to −12 eV, or −17 for K 3p and Br 4p. A shell may have gaps between its marks, so its centre is a mean and needn't be a level. Weight in a distant band can pull a mark far out, and the centre too.", "The U lowers the filled states of the shell that it acts on and raises the empty ones, so these figures depend on its size.", "The shares of the highest filled and the lowest empty state are means over any states that are degenerate with them. Those within 0.3 eV can differ, since a flatter band nearby can outweigh that state.", "The rest of the states lies in shells that aren't named, such as most elements' outer s, or in no orbital, as between the atoms. Most metals' empty p shells aren't projected on, so their neighbours' counts and shares take in part of that weight.", "These states are calculated without spin–orbit coupling, which would split Br 4p.", "The remaining notes are on the crystal's structure and ground state.", "In our tests on five chlorides and bromides, the gap in r²SCAN with a U was up to 1.5 eV too narrow.", "r²SCAN+U+rVV10 can choose the wrong magnetic order, or give one to a crystal that really has none.", "With a U, an order of the d orbitals can distort a crystal far more than it really does."], "caution": "The crystal's structure or ground state is in some doubt; see the notes after the results.", "structure": {"cell": {"a": 6.424, "b": 6.482, "c": 9.311, "alpha": 84.05, "beta": 84.71, "gamma": 70.3}, "sites": [["K", "1a", 0, 0, 0], ["Co", "1a", 0.9634, 0.0342, 0.5175], ["Fe", "1a", 0.3575, 0.4299, 0.2954], ["Fe", "1a", 0.6001, 0.6679, 0.7268], ["Br", "1a", 0.1886, 0.7559, 0.7085], ["Br", "1a", 0.215, 0.2791, 0.5077], ["Br", "1a", 0.2449, 0.819, 0.3056], ["Br", "1a", 0.2581, 0.3673, 0.0744], ["Br", "1a", 0.6271, 0.7594, 0.9657], ["Br", "1a", 0.717, 0.2574, 0.7175], ["Br", "1a", 0.7311, 0.8009, 0.4912], ["Br", "1a", 0.7518, 0.3053, 0.2958]], "relaxed_in": "r²SCAN+U+rVV10 (U = 2.3 eV on Co and 2.5 eV on Fe)", "starting_structure": "a calculated one from the Alexandria database"}, "values": {"filled_shells": {"K 3p": {"electrons_per_atom": 6.0, "centre_eV": -12.79, "lower_mark_eV": -12.8, "upper_mark_eV": -12.7}, "Co 3d": {"electrons_per_atom": 7.3, "centre_eV": -4.04, "lower_mark_eV": -5.6, "upper_mark_eV": -1.6}, "Fe 3d": {"electrons_per_atom": 6.1, "centre_eV": -4.96, "lower_mark_eV": -7.2, "upper_mark_eV": -1.2}, "Br 4p": {"electrons_per_atom": 5.5, "centre_eV": -2.3, "lower_mark_eV": -4.3, "upper_mark_eV": -0.9}}, "shares_within_0.3_eV_of_the_valence_band_top_percent": {"Fe 3d": 68, "Br 4p": 30, "Co 3d": 1, "the rest": 1}, "shares_within_0.3_eV_of_the_conduction_band_bottom_percent": {"Fe 3d": 77, "Br 4p": 20, "the rest": 3}, "shares_of_the_highest_filled_state_percent": {"Fe 3d": 65, "Br 4p": 33, "Co 3d": 1, "the rest": 1}, "shares_of_the_lowest_empty_state_percent": {"Fe 3d": 79, "Br 4p": 16, "the rest": 5}, "other_spins_edge_below_the_valence_band_top_eV": 0.41, "other_spins_edge_above_the_conduction_band_bottom_eV": 1.11, "top_and_bottom_have_opposite_spins": false}, "ground_state": {"method": "r²SCAN+U+rVV10", "program": "our DFT code", "energy_above_hull_meV_per_atom": 79, "magnetic_order": "ferrimagnetic"}, "notes_on_the_results": {"notes": ["The highest energy at which K 3p holds most of the states is −12.72 eV, and the next band begins 5.45 eV above that.", "The remaining notes are on the crystal's structure and ground state.", "The crystal's relaxation began in space group C2/m with 12 atoms in the primitive cell, and didn't keep that symmetry.", "The electrons with a U may settle in several states, and this is the lowest that a search found in this cell."]}, "run_times": {"this_property": ["Our DFT code, r²SCAN+U+rVV10 single point with density of states (12 atoms, 100 k-points, 486-point k-mesh for the density of states, spin-polarised): 4.5 min on 16 vCPUs (Intel Xeon)."]}}